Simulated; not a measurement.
{"formula": "Ca2LaNbO6", "space_group": "Pc", "property": "point defect", "of": {"defect": "Mg on La's site"}, "method": {"name": "r²SCAN supercell at one k-point, searched from several starting structures in PBEsol, corrected for its size, and set against HSE06's band edges", "program": "VASP 6.6.1, with our DFT code for the band edges and the permittivity, and pydefect 0.10.1 for the correction", "known_error": "Twenty-four acceptors' levels were 0.26 eV from measured ones on average, and mostly too deep, and localised holes were up to 0.8 eV too deep; formation energies were 0.5 eV off for Schottky and Frenkel pairs, nearly all in halides, and a like calculation of neutral oxygen vacancies was 0.8 eV off."}, "notes": ["Charges from +1 to −1 were calculated, in a supercell of 80 atoms whose images lie 11.3 Å apart. There, at one mean-value k-point, away from Γ, VASP relaxed ten defect structures with PBEsol, and then, with r²SCAN, the best at each charge that the defect held. A relaxation stops, often at its first step in the second functional, once it is predicted to gain under 4 meV more in the first or 8 meV in the second, and that gain is counted. One that runs out of steps may have up to 50 meV left. The size correction (after Kumagai and Oba) uses a static permittivity of 25 to 46 by axis.", "This Mg has no valence electron left to give once the defect's charge is −1, so at +1 the further holes are on the host's atoms. Only the nearest neighbours are listed, so longer bonds may be left out. In such a compound of Nb, HSE06's gap may be too wide as well as too narrow, and the levels' depths err with it. The edges' error also passes into the formation energies of charged states, and of those with a shallow or localised carrier.", "The remaining notes are on the crystal's structure and ground state.", "In a wide-gap oxide of Ti, V, Nb, Ta, Mo or W, the gap in r²SCAN is typically 0 to 15% below the measured edge of absorption, by our tests."], "caution": "Some of these results are doubtful; see the notes after them.", "structure": {"cell": {"a": 5.658, "b": 5.903, "c": 9.924, "beta": 124.66}, "sites": [["Ca", "2a", 0, 0.1942, 0], ["Ca", "2a", 0.2284, 0.2478, 0.7461], ["La", "2a", 0.461, 0.3036, 0.4913], ["Nb", "2a", 0.7265, 0.2474, 0.2437], ["O", "2a", 0.0674, 0.0676, 0.2998], ["O", "2a", 0.3893, 0.4273, 0.1934], ["O", "2a", 0.4823, 0.0314, 0.6762], ["O", "2a", 0.617, 0.2978, 0.0165], ["O", "2a", 0.8454, 0.1949, 0.4751], ["O", "2a", 0.9694, 0.4706, 0.8139]], "relaxed_in": "r²SCAN", "starting_structure": "a guess, made by putting other elements into another crystal's structure, and relaxing or resizing it with learned potentials"}, "values": {"host_band_gap_eV": 5.1, "stable_charges": [1, 0, -1], "transition_levels": [{"charges": "+1/0", "above_valence_band_eV": null, "below_conduction_band_eV": null}, {"charges": "0/-1", "above_valence_band_eV": 1.1, "below_conduction_band_eV": 4.0, "kind": "hole localised at the defect"}], "formation_energy_with_fermi_level_at_valence_band_top_eV": {"+1": 1.82, "0": 2.15, "-1": 3.25}, "formation_energy_with_fermi_level_in_mid_gap_eV": 0.7, "growth_for_these_energies": {"favours_the_defect": "most", "chemical_potentials_from_elements_at_0_K_eV": {"Mg": -4.85, "La": -7.65}, "in_equilibrium_with": ["O₂ gas at 1000 K and 1 bar", "solid CaO from the Materials Project", "solid MgO from the Materials Project", "solid Ca₃MgNb₂O₉ (structure by analogy)"]}, "unpaired_electrons": {"+1": 0, "0": 1, "-1": 0}, "capture_of_a_carrier": {"charge_before": 0, "captures": "electron", "zero_phonon_line_eV": 4.0, "relaxation_energy_eV": 1.53, "mean_phonon_energy_meV": 46, "huang_rhys_factor": 33.3, "classical_barrier_to_nonradiative_capture_eV": 0.99, "emission_peak_if_radiative_eV": 2.47, "emission_width_at_300_K_eV": 0.74}}, "ground_state": {"method": "r²SCAN", "program": "our DFT code", "energy_above_hull_meV_per_atom": 0, "magnetic_order": "none"}, "notes_on_the_results": {"notes": ["Aligned by the mean electrostatic potential, HSE06's valence-band top lies 0.72 eV below r²SCAN's, and its conduction-band bottom 0.42 eV above r²SCAN's, whose gap is 3.96 eV with the supercell's settings. Unless it is said below, a deep level stays put while those edges move, so its depth changes by that edge's shift.", "The level (+1/0) isn't settled, since if the localised hole comes out too deep, it comes out too near the valence band. The crossing (+1/−1) doesn't depend on that, and lies 0.71 eV above the valence-band top. At the level (0/−1) the hole is localised on a single O (one with 2 Ca, 1 Mg and 1 Nb neighbours). Its energy is taken from the orbital that it empties, in the distorted cell with that orbital filled, since r²SCAN would spread it out, and moves with the valence-band top from r²SCAN to HSE06.", "At a charge of −1, it has 4 O at 1.98 to 2.17 Å, where La had 7 O at 2.36 to 2.84 Å (of which 3 O are now 3.09 to 3.32 Å away), and lies 0.3 Å off the site. At a charge of +1, it has 5 O at 1.98 to 2.79 Å, where La had 7 O at 2.36 to 2.84 Å (of which 2 O are now 3.08 Å away), and lies 0.6 Å off the site, and one O atom has moved 1.4 Å off its site, and two O have formed a bond of 1.52 Å. At a charge of 0 the defect has the localised hole. 78% of its orbital is on one O. The O's bond to Nb, of 2.00 Å, lengthens by 0.34 Å, its bond to Mg, of 2.05 Å, hardly changes, and its 2 bonds to Ca, of 2.32 to 2.89 Å, lengthen by between 0.08 and 0.18 Å. The O moves 0.18 Å relative to those neighbours.", "At a charge of 0 the defect can capture an electron from the conduction-band bottom, which frees 4.00 eV. The atoms then move, by 4.1 amu^½ Å in mass-weighted distance, and give 1.53 eV to phonons, so the emission peaks at 2.47 eV. Of that relaxation, 0.43 eV is the correction for the cell's size, mostly for the ions' polarisation beyond it. The motion and its forces are only those within the cell. By the forces that set off that motion, the phonons' mean energy is 46 meV, and so the Huang–Rhys factor is 33. That makes the band 0.63 eV wide at half its height in the cold, and 0.74 eV at 300 K. The two states' parabolas cross 0.99 eV up, which is the classical barrier to capture without light. Any error in HSE06's gap passes into these energies. Stiff modes rule the phonons' mean energy, so the Huang–Rhys factor is a lower bound. The electron is taken from its band's edge, though by this method it first traps itself in this crystal, by 0.62 eV, which would lower the zero-phonon line by as much. In our tests in GaN, this method's emission peaks were 0.15 to 0.9 eV too low.", "By this method a hole also traps itself in the perfect crystal, by 0.72 eV, so no more than the rest of its depth binds it to the defect.", "These numbers aren't settled, and are only for information. Counted from the valence-band top, the runs put the level (+1/0) at 0.32 eV.", "O₂ is taken as no richer than at 1000 K and 1 bar, and all else is at 0 K. With the Fermi level less than 1.85 eV below the conduction-band bottom its energy is below zero, so it would form until it had pushed the Fermi level back."]}, "run_times": {"this_property": ["Our DFT code, r²SCAN single point (20 atoms, 36 k-points): 14 s on 4 vCPUs (AMD EPYC).", "Our DFT code, HSE06 single point with band energies (20 atoms, 24 k-points, bands at 3 k-points): 99 s on 16 vCPUs (AMD EPYC).", "Our DFT code, r²SCAN single point with band energies (20 atoms, 80 k-points, bands at 4 k-points): 27 s on 4 vCPUs (AMD EPYC).", "Our DFT code, r²SCAN DFPT Γ-point phonons, permittivity and Born charges with their ground state (20 atoms, 36 k-points, further k-points of its own for the field's response): 48 s on 16 vCPUs (AMD EPYC).", "pydefect, finite-size charge corrections, 24 runs: 2 to 5 s each on 4 vCPUs (AMD EPYC), summing to 80 s.", "Its runs, timed or not, include those on the perfect crystal, and any on an element, but not those behind its hull of competing phases."]}}